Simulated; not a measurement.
{"formula": "AuRhSe2", "space_group": "R-3m", "property": "lattice thermal conductivity", "of": {"temperature_K": 300}, "method": {"name": "harmonic phonons by finite displacements in r²SCAN", "program": "Our DFT code for the forces and phonopy 4.13 for the interpolation, with our own scripts for the force constants and sums", "known_error": "In our tests of r²SCAN, 11 of 136 crystals with a measured structure had an imaginary mode, and in 7 crystals whose lowest mode was at 20i to 73i cm⁻¹, VASP's lay within 9 cm⁻¹ of it."}, "notes": ["Wavevectors q are in the reciprocal axes of the conventional cell.", "The values leave out spin–orbit coupling.", "The remaining notes are on the crystal's structure and ground state.", "With spin–orbit coupling a gap in r²SCAN is usually too narrow, so it needn't be nearer the real one than the gap without."], "caution": "The crystal's structure or ground state is in some doubt; see the notes after the results.", "values": {"conductivity_W_per_m_K": null}, "structure": {"cell": {"a": 3.721, "c": 21.993}, "sites": [["Au", "3a", 0, 0, 0], ["Rh", "3b", 0, 0, 0.5], ["Se", "6c", 0, 0, 0.11]], "relaxed_in": "r²SCAN", "starting_structure": "a calculated one from the Alexandria database"}, "ground_state": {"method": "r²SCAN", "program": "our DFT code", "energy_above_hull_meV_per_atom": 15, "magnetic_order": "none"}, "notes_on_the_results": {"notes": ["No conductivity was calculated, since the Boltzmann equation needs every phonon to be real.", "There are imaginary modes at 2 of the 8 wavevectors that were calculated. The lowest calculated mode is 19i cm⁻¹ at q = (0, 1/2, 1). It has 97% of its kinetic energy on Au, and moves the atoms mostly perpendicular to c. Au moves furthest. So the crystal would probably distort at 0 K, unless zero-point motion prevents it. Heat can make such a structure stable, which harmonic phonons can't show.", "The remaining notes are on the crystal's structure and ground state.", "In r²SCAN, a gap as narrow as this crystal's is often half the real one, or less."]}, "run_times": {"this_property": ["Our DFT code, r²SCAN single point, 7 runs (4 atoms, 800 k-points): 12 to 48 s each on 4 vCPUs (AMD EPYC), summing to 3.7 min.", "Our DFT code, r²SCAN single point, 27 runs: from 20 s (8 atoms, 400 k-points) to 55 s (16 atoms, 200 k-points) on 16 vCPUs, summing to 16 min.", "Our DFT code, r²SCAN DFPT permittivity and Born charges with their ground state (4 atoms, 338 k-points, further k-points of its own for the field's response): 31 s on 4 vCPUs (AMD EPYC).", "phonopy, phonon spectrum and thermal properties from given force constants (4 atoms): 2 s on 4 vCPUs (AMD EPYC).", "phonopy, phonon density of states from given force constants (4 atoms): 2 s on 4 vCPUs (AMD EPYC).", "Together these used 4.4 vCPU-hours."]}}